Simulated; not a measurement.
{"formula": "Y3Au2Al9", "space_group": "Immm", "property": "Mössbauer parameters", "of": {"nucleus": "197Au"}, "method": {"name": "r²SCAN", "program": "dft", "known_error": "Those of linear gold(I) were 11 to 38% too small, and those of square-planar gold(III) up to 1.9 mm/s off, most of all where the measured one is near zero."}, "notes": ["Spin–orbit coupling is left out, which can move the gradients at and beside Au. In our tests it moved some heavy elements' by next to nothing, and Bi's in Bi₂Se₃ by over half.", "The line was fitted to shifts from −1.47 to +2.45 mm/s, so one outside that range may be further off."], "values": {"sites": {"Au": {"isomer_shift_mm_per_s": null, "quadrupole_splitting_mm_per_s": 0.44, "Vzz_1e21_V_per_m2": 3.8, "asymmetry": 0.77, "Vzz_axis": "along a"}}}, "structure": {"cell": {"a": 4.277, "b": 10.17, "c": 12.289}, "sites": [["Y", "2a", 0, 0, 0], ["Y", "4i", 0, 0, 0.3119], ["Au", "4h", 0, 0.2124, 0.5], ["Al", "2d", 0.5, 0, 0.5], ["Al", "8l", 0, 0.279, 0.132], ["Al", "8l", 0, 0.3731, 0.3381]], "relaxed_in": "r²SCAN", "starting_structure": "a calculated one from the Alexandria database"}, "ground_state": {"method": "r²SCAN", "program": "dft", "energy_above_hull_meV_per_atom": 36, "magnetic_order": "none"}, "notes_on_the_results": {"notes": ["The parameters are for atoms at rest. Velocities are for the γ ray of 77.3 keV. The splitting has the sign of eQVzz, for the ground level's tabulated quadrupole moment Q of +547 mb (Stone, IAEA, INDC(NDS)-0833, 2021).", "At Au the isomer shift comes out as +3.83 mm/s.", "By Löwdin's projections in the DFT code, Au's d orbitals hold 9.51 electrons, and dxy + dx²−y² − (dxz + dyz)/2 − dz² is 0.00, with z along the axis of Vzz. These counts move charge from anions to cations, so they compare only between sites with like neighbours, and to about 0.03 electron. A positive imbalance makes Vzz more positive, but uneven p orbitals, which aren't counted, often outweigh it.", "The isomer shift is against a source in Pt, from the density at the nucleus by a straight line that is fitted to the measured shifts of 12 sites. It misses those by nearly a fifth of their range, so the shift isn't given as a value."]}, "run_times": {"this_property": ["r²SCAN single point with electric field gradients (14 atoms, 768 k-points): 1.9 min on 4 vCPUs (Intel Xeon).", "r²SCAN single point with electric field gradients on a coarser k-mesh as a check (14 atoms, 375 k-points): 52 s on 4 vCPUs (Intel Xeon).", "r²SCAN single point (14 atoms, 375 k-points): 11 s on 16 vCPUs (AMD EPYC).", "Together these used 14 vCPU-minutes."]}}